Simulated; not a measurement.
{"material": "Ag(001) on V-ended VB₂(0001) (aluminium diboride structure)", "family": "metal films on borides", "design": {"metal": "Ag(001)", "substrate": "VB2(0001):V"}, "interface": "Ag(001) on V-ended VB₂(0001) (aluminium diboride structure)", "metal_structure": "fcc", "model": "A clean film on a clean face, at 0 K. It is strained to a common cell with at least six of its atoms to a layer, and never to a smaller one or a multiple of that, even where the two lattices match, so it usually meets the face at many different sites. The work of adhesion is the work to part them, or twice the metal's surface energy if that is less. The contact angle follows from it by the Young–Dupré equation.", "method": "r²SCAN+rVV10 with PAW at 450 eV, in the DFT code. The learned potential PET-MAD searched for the face's reconstruction and the film's placing, and DFT relaxed the lowest that it found, with the ceramic's lower half held and the film's outer layers rigid. There is no dipole correction. Each material's crystal and surface energy, and an insulator's band edges, were calculated once beforehand, and aren't among this design's timed runs.", "check_against_measurements": {"summary": "The work of adhesion was compared with published wetting, mostly read at second hand (Samsonov 1973, Passerone 2006 and 2007, and others). Nearly all is of liquid drops, whose works were divided by 0.78, the median ratio of the liquids' measured tensions to the calculated surface energies. On 18 pairs, changes were 1.21 J/m² off, against 1.36 for predicting none. All 18 were calculated to wet fully, though 13 were measured at over 90°, perhaps on oxidised faces. Each value is then twice the metal's surface energy, whatever the substrate. With one disputed pair, Cu on TiB₂, the method is no better than predicting no change. The height is unchecked. Those pairs are all on TiB₂, ZrB₂ and HfB₂, so the other borides are unchecked, as are films of Sb, Bi and compounds.", "properties": {"work of adhesion": {"bar": "missed, with an error in a change of 1.21 J/m² where at most 0.45 was allowed, and 55% of signs right where 80% were needed", "least_change_taken_as_resolved": "1.3 J/m²"}}}, "work_of_adhesion_J_per_m2": 2.59, "work_to_part_J_per_m2": 3.03, "work_to_part_before_sides_relax_J_per_m2": 3.18, "work_to_part_by_PET_MAD_J_per_m2": 2.87, "given_back_as_sides_relax_J_per_m2": {"film": 0.12, "ceramic": 0.04}, "contact_angle_degrees": 0, "metal_surface_energy_J_per_m2": 1.29, "ceramic_surface_energy_mean_of_both_faces_J_per_m2": 3.79, "first_layer_above_highest_ceramic_atom_angstrom": 2.24, "first_layer_to_nearest_ceramic_atom": {"Ag–B": {"least_angstrom": 3.61, "mean_angstrom": 3.69, "film_atoms": 11, "film_atoms_near_the_least": 11, "near_means_within_angstrom": 0.35}, "Ag–V": {"least_angstrom": 2.58, "mean_angstrom": 2.66, "film_atoms": 11, "film_atoms_near_the_least": 11, "near_means_within_angstrom": 0.35}}, "in_the_top_angstrom_of_a_cell_of_the_bare_face": "1 V", "area_angstrom2": 92.5, "film_principal_strains": [0.0353, -0.0219], "angle_as_laid_between_film_shortest_in_plane_bond_and_face_shortest_repeat_degrees": 13.9, "k_mesh": [3, 3, 1], "structure_relaxed_by_PET_MAD": {"cell_angstrom": [[-8.95, 0.0, 0.0], [2.983, -10.335, 0.0], [0.0, 0.0, 26.972]], "elements": ["B", "B", "B", "B", "B", "B", "B", "B", "B", "B", "B", "B", "B", "B", "B", "B", "B", "B", "B", "B", "B", "B", "B", "B", "V", "V", "V", "V", "V", "V", "V", "V", "V", "V", "V", "V", "B", "B", "B", "B", "B", "B", "B", "B", "B", "B", "B", "B", "B", "B", "B", "B", "B", "B", "B", "B", "B", "B", "B", "B", "V", "V", "V", "V", "V", "V", "V", "V", "V", "V", "V", "V", "B", "B", "B", "B", "B", "B", "B", "B", "B", "B", "B", "B", "B", "B", "B", "B", "B", "B", "B", "B", "B", "B", "B", "B", "V", "V", "V", "V", "V", "V", "V", "V", "V", "V", "V", "V", "Ag", "Ag", "Ag", "Ag", "Ag", "Ag", "Ag", "Ag", "Ag", "Ag", "Ag", "Ag", "Ag", "Ag", "Ag", "Ag", "Ag", "Ag", "Ag", "Ag", "Ag", "Ag", "Ag", "Ag", "Ag", "Ag", "Ag", "Ag", "Ag", "Ag", "Ag", "Ag", "Ag", "Ag", "Ag", "Ag", "Ag", "Ag", "Ag", "Ag", "Ag", "Ag", "Ag", "Ag"], "positions_angstrom": [[-4.475, -6.028, 5.5], [-5.967, -3.444, 5.5], [-7.458, -0.861, 5.5], [-1.492, -6.028, 5.5], [-2.983, -3.444, 5.5], [-4.475, -0.861, 5.5], [-2.983, -8.612, 5.5], [1.492, -6.028, 5.5], [0.0, -3.444, 5.5], [-1.492, -0.861, 5.5], [0.0, -8.612, 5.5], [-5.967, -8.612, 5.5], [-2.983, -6.889, 5.5], [-4.475, -4.306, 5.5], [-5.967, -1.722, 5.5], [0.0, -6.889, 5.5], [-1.492, -4.306, 5.5], [-2.983, -1.722, 5.5], [-1.492, -9.473, 5.5], [-5.967, -6.889, 5.5], [-7.458, -4.306, 5.5], [0.0, -1.722, 5.5], [1.492, -9.473, 5.5], [-4.475, -9.473, 5.5], [-4.475, -7.751, 7.028], [-5.967, -5.167, 7.028], [-7.459, -2.584, 7.028], [-1.492, -7.751, 7.028], [-2.984, -5.167, 7.028], [-4.475, -2.584, 7.028], [-2.984, -10.335, 7.028], [1.492, -7.751, 7.028], [-0.0, -5.167, 7.028], [-1.492, -2.584, 7.028], [-0.0, -10.335, 7.028], [2.983, -10.335, 7.028], [-4.475, -6.029, 8.507], [-5.967, -3.445, 8.507], [-7.459, -0.861, 8.507], [-1.492, -6.029, 8.507], [-2.983, -3.445, 8.507], [-4.475, -0.861, 8.507], [-2.983, -8.612, 8.507], [1.492, -6.029, 8.507], [0.0, -3.445, 8.507], [-1.492, -0.861, 8.507], [0.0, -8.612, 8.507], [-5.967, -8.612, 8.507], [-2.983, -6.89, 8.507], [-4.475, -4.306, 8.507], [-5.967, -1.722, 8.507], [-0.0, -6.89, 8.507], [-1.492, -4.306, 8.507], [-2.983, -1.722, 8.507], [-1.492, -9.474, 8.507], [-5.967, -6.89, 8.507], [-7.459, -4.306, 8.507], [-0.0, -1.722, 8.507], [1.492, -9.474, 8.507], [-4.475, -9.474, 8.507], [-4.47, -7.749, 10.004], [-5.959, -5.164, 10.008], [-7.464, -2.587, 10.008], [-1.49, -7.751, 9.997], [-2.979, -5.166, 10.017], [-4.474, -2.583, 10.007], [-5.975, -0.004, 9.998], [1.501, -7.746, 9.998], [0.001, -5.167, 10.007], [-1.494, -2.584, 10.017], [-2.984, 0.001, 9.997], [-0.004, -0.001, 10.003], [-4.454, -6.024, 11.553], [-5.966, -3.443, 11.557], [-7.482, -0.872, 11.546], [-1.484, -6.04, 11.554], [-2.98, -3.44, 11.57], [-4.488, -0.858, 11.536], [-2.985, -8.623, 11.536], [1.511, -6.022, 11.537], [-0.01, -3.454, 11.567], [-1.506, -0.853, 11.555], [0.013, -8.605, 11.508], [-5.957, -8.606, 11.539], [-2.968, -6.897, 11.555], [-4.463, -4.297, 11.568], [-5.984, -1.728, 11.538], [0.015, -6.892, 11.537], [-1.494, -4.31, 11.57], [-2.99, -1.71, 11.554], [-1.503, -9.48, 11.508], [-5.941, -6.879, 11.547], [-7.456, -4.307, 11.557], [-0.019, -1.726, 11.553], [1.495, -9.462, 11.538], [-4.484, -9.479, 11.538], [-4.432, -7.763, 12.926], [-5.93, -5.146, 12.939], [-7.49, -2.606, 12.938], [-1.449, -7.822, 12.894], [-2.96, -5.189, 12.969], [-4.478, -2.532, 12.926], [-6.019, -0.034, 12.906], [1.547, -7.715, 12.909], [0.006, -5.218, 12.924], [-1.511, -2.563, 12.968], [-3.024, 0.07, 12.894], [-0.039, 0.01, 12.925], [-5.834, -11.839, 15.225], [-9.818, -4.117, 15.259], [-7.331, -5.44, 15.224], [-8.321, -8.442, 15.229], [-8.612, -11.332, 15.25], [-9.563, -13.963, 15.257], [-10.76, -6.754, 15.253], [-11.075, -9.649, 15.233], [-3.107, -12.655, 15.227], [-13.544, -6.242, 15.225], [-5.229, -9.038, 15.23], [-4.178, -10.855, 17.3], [-5.024, -13.7, 17.318], [-5.411, -4.377, 17.316], [-6.255, -7.217, 17.306], [-6.974, -10.023, 17.31], [-7.748, -12.834, 17.416], [-8.926, -6.212, 17.371], [-9.695, -9.038, 17.511], [-10.457, -11.862, 17.365], [-11.638, -5.246, 17.414], [-12.415, -8.052, 17.302], [-6.033, -11.857, 19.435], [-9.83, -4.341, 19.435], [-7.118, -5.28, 19.435], [-7.931, -8.099, 19.435], [-8.745, -10.918, 19.435], [-9.559, -13.736, 19.435], [-10.644, -7.159, 19.435], [-11.457, -9.978, 19.435], [-3.321, -12.797, 19.435], [-13.356, -6.22, 19.435], [-5.219, -9.038, 19.435], [-4.27, -10.918, 21.472], [-5.084, -13.736, 21.472], [-5.355, -4.341, 21.472], [-6.168, -7.159, 21.472], [-6.982, -9.978, 21.472], [-7.796, -12.797, 21.472], [-8.881, -6.22, 21.472], [-9.694, -9.038, 21.472], [-10.508, -11.857, 21.472], [-11.593, -5.28, 21.472], [-12.406, -8.099, 21.472]]}, "structure_relaxed_by_DFT": {"cell_angstrom": [[-8.95, 0.0, 0.0], [2.983, -10.335, 0.0], [0.0, 0.0, 26.972]], "elements": ["B", "B", "B", "B", "B", "B", "B", "B", "B", "B", "B", "B", "B", "B", "B", "B", "B", "B", "B", "B", "B", "B", "B", "B", "V", "V", "V", "V", "V", "V", "V", "V", "V", "V", "V", "V", "B", "B", "B", "B", "B", "B", "B", "B", "B", "B", "B", "B", "B", "B", "B", "B", "B", "B", "B", "B", "B", "B", "B", "B", "V", "V", "V", "V", "V", "V", "V", "V", "V", "V", "V", "V", "B", "B", "B", "B", "B", "B", "B", "B", "B", "B", "B", "B", "B", "B", "B", "B", "B", "B", "B", "B", "B", "B", "B", "B", "V", "V", "V", "V", "V", "V", "V", "V", "V", "V", "V", "V", "Ag", "Ag", "Ag", "Ag", "Ag", "Ag", "Ag", "Ag", "Ag", "Ag", "Ag", "Ag", "Ag", "Ag", "Ag", "Ag", "Ag", "Ag", "Ag", "Ag", "Ag", "Ag", "Ag", "Ag", "Ag", "Ag", "Ag", "Ag", "Ag", "Ag", "Ag", "Ag", "Ag", "Ag", "Ag", "Ag", "Ag", "Ag", "Ag", "Ag", "Ag", "Ag", "Ag", "Ag"], "positions_angstrom": [[-4.475, -6.028, 5.5], [-5.967, -3.444, 5.5], [-7.458, -0.861, 5.5], [-1.492, -6.028, 5.5], [-2.983, -3.444, 5.5], [-4.475, -0.861, 5.5], [-2.983, -8.612, 5.5], [1.492, -6.028, 5.5], [0.0, -3.444, 5.5], [-1.492, -0.861, 5.5], [0.0, -8.612, 5.5], [-5.967, -8.612, 5.5], [-2.983, -6.889, 5.5], [-4.475, -4.306, 5.5], [-5.967, -1.722, 5.5], [0.0, -6.889, 5.5], [-1.492, -4.306, 5.5], [-2.983, -1.722, 5.5], [-1.492, -9.473, 5.5], [-5.967, -6.889, 5.5], [-7.458, -4.306, 5.5], [0.0, -1.722, 5.5], [1.492, -9.473, 5.5], [-4.475, -9.473, 5.5], [-4.475, -7.751, 7.028], [-5.967, -5.167, 7.028], [-7.459, -2.584, 7.028], [-1.492, -7.751, 7.028], [-2.984, -5.167, 7.028], [-4.475, -2.584, 7.028], [-2.984, -10.335, 7.028], [1.492, -7.751, 7.028], [-0.0, -5.167, 7.028], [-1.492, -2.584, 7.028], [-0.0, -10.335, 7.028], [2.983, -10.335, 7.028], [-4.475, -6.029, 8.507], [-5.967, -3.445, 8.507], [-7.459, -0.861, 8.507], [-1.492, -6.029, 8.507], [-2.983, -3.445, 8.507], [-4.475, -0.861, 8.507], [-2.983, -8.612, 8.507], [1.492, -6.029, 8.507], [0.0, -3.445, 8.507], [-1.492, -0.861, 8.507], [0.0, -8.612, 8.507], [-5.967, -8.612, 8.507], [-2.983, -6.89, 8.507], [-4.475, -4.306, 8.507], [-5.967, -1.722, 8.507], [0.0, -6.89, 8.507], [-1.492, -4.306, 8.507], [-2.983, -1.722, 8.507], [-1.492, -9.474, 8.507], [-5.967, -6.89, 8.507], [-7.459, -4.306, 8.507], [0.0, -1.722, 8.507], [1.492, -9.474, 8.507], [-4.475, -9.474, 8.507], [-4.47, -7.749, 10.008], [-5.959, -5.163, 10.012], [-7.467, -2.59, 10.012], [-1.492, -7.752, 10.003], [-2.979, -5.165, 10.02], [-4.476, -2.585, 10.012], [-5.978, -0.007, 10.003], [1.501, -7.746, 10.002], [-0.001, -5.168, 10.012], [-1.497, -2.587, 10.02], [-2.985, -0.001, 10.003], [-0.006, -0.003, 10.008], [-4.457, -6.024, 11.552], [-5.968, -3.445, 11.555], [-7.485, -0.874, 11.544], [-1.487, -6.04, 11.556], [-2.983, -3.443, 11.572], [-4.489, -0.86, 11.537], [-2.988, -8.623, 11.537], [1.508, -6.023, 11.536], [-0.014, -3.456, 11.566], [-1.508, -0.856, 11.554], [0.013, -8.604, 11.51], [-5.959, -8.607, 11.536], [-2.97, -6.897, 11.553], [-4.464, -4.298, 11.566], [-5.986, -1.731, 11.536], [0.011, -6.894, 11.537], [-1.495, -4.31, 11.572], [-2.991, -1.714, 11.556], [-1.508, -9.484, 11.51], [-5.943, -6.879, 11.543], [-7.46, -4.309, 11.555], [-0.021, -1.73, 11.553], [1.493, -9.465, 11.538], [-4.486, -9.482, 11.536], [-4.45, -7.761, 12.891], [-5.942, -5.153, 12.903], [-7.486, -2.602, 12.904], [-1.46, -7.82, 12.866], [-2.97, -5.188, 12.938], [-4.484, -2.544, 12.896], [-6.014, -0.033, 12.873], [1.537, -7.721, 12.872], [0.006, -5.211, 12.897], [-1.51, -2.566, 12.939], [-3.019, 0.066, 12.866], [-0.029, 0.008, 12.892], [-5.864, -11.858, 15.16], [-9.832, -4.146, 15.198], [-7.328, -5.466, 15.168], [-8.321, -8.41, 15.191], [-8.629, -11.311, 15.207], [-9.559, -13.938, 15.196], [-10.76, -6.773, 15.207], [-11.07, -9.673, 15.191], [-3.112, -12.613, 15.166], [-13.528, -6.227, 15.159], [-5.22, -9.043, 15.174], [-4.2, -10.866, 17.22], [-5.029, -13.717, 17.22], [-5.41, -4.365, 17.22], [-6.241, -7.216, 17.218], [-6.974, -10.026, 17.222], [-7.749, -12.839, 17.329], [-8.927, -6.219, 17.29], [-9.695, -9.04, 17.432], [-10.463, -11.861, 17.29], [-11.64, -5.243, 17.329], [-12.416, -8.056, 17.223], [-6.033, -11.858, 19.309], [-9.83, -4.342, 19.309], [-7.118, -5.281, 19.309], [-7.931, -8.1, 19.309], [-8.745, -10.919, 19.309], [-9.558, -13.737, 19.309], [-10.643, -7.16, 19.309], [-11.457, -9.979, 19.309], [-3.32, -12.798, 19.309], [-13.356, -6.221, 19.309], [-5.219, -9.04, 19.309], [-4.27, -10.918, 21.347], [-5.083, -13.737, 21.347], [-5.354, -4.342, 21.347], [-6.168, -7.16, 21.347], [-6.982, -9.979, 21.347], [-7.796, -12.798, 21.347], [-8.88, -6.221, 21.347], [-9.694, -9.04, 21.347], [-10.508, -11.858, 21.347], [-11.593, -5.281, 21.347], [-12.406, -8.1, 21.347]]}, "work_of_adhesion_is_capped": "The calculated work to part is larger than the metal's own work of cohesion, so the work of adhesion is the latter. The work to part is the interface's, and a margin of under about 0.1 J/m² doesn't settle which would break first.", "run_times": ["search of a film's placings with PET-MAD (152 atoms): 102 s on 16 vCPUs (AMD EPYC).", "r²SCAN+rVV10 relaxation of a slab, 5 runs (44 to 152 atoms): 55 to 326 s each on 16 vCPUs (AMD EPYC)."]}